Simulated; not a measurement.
{"formula": "Mn5Fe5C4", "space_group": "P1", "property": "Bader charges", "method": {"name": "r²SCAN, with Bader's analysis of the density", "program": "our DFT code", "known_error": "In our tests on over 100 crystals, our DFT code's and VASP's mean charges of an element differed by 0.01 e in the median, and by about 0.3 e at most, in perchlorates, where our DFT code's match a calculation with all the electrons."}, "notes": ["Sites are numbered by element in the order of the structure's list, and are given only where an element's atoms differ by 0.05 e or more.", "A Bader charge is not an oxidation state: in a salt it's usually smaller, and in an alloy it also counts how the atoms share the space.", "Our own script averages the atoms' charges, and gives any maximum of the density on a bond between two like atoms of a non-metal or metalloid to those atoms.", "Electrons between the atoms, as in an electride, count as an atom's unless the density has a maximum there.", "The remaining notes are on the crystal's structure and ground state.", "r²SCAN puts the magnetic metals Cr, Fe and Co too low in energy beside many of their compounds, so one that has been made can seem unstable, most of all where that element is among its competing phases.", "r²SCAN can give a metal moments that are too large, or that the real one lacks, and can choose the wrong order."], "structure": {"cell": {"a": 4.835, "b": 5.046, "c": 6.081, "alpha": 97.47, "beta": 111.18, "gamma": 90.22}, "sites": [["Mn", "1a", 0, 0, 0], ["Mn", "1a", 0.046, 0.539, 0.4202], ["Mn", "1a", 0.1816, 0.0407, 0.4314], ["Mn", "1a", 0.2321, 0.5813, 0.857], ["Mn", "1a", 0.4375, 0.0876, 0.8629], ["Fe", "1a", 0.452, 0.3804, 0.2534], ["Fe", "1a", 0.5874, 0.871, 0.2396], ["Fe", "1a", 0.6466, 0.7062, 0.6227], ["Fe", "1a", 0.7793, 0.2011, 0.605], ["Fe", "1a", 0.7935, 0.497, -0.0089], ["C", "1a", 0.032, 0.8749, 0.6544], ["C", "1a", 0.1983, 0.7078, 0.2024], ["C", "1a", 0.4252, 0.3715, 0.6355], ["C", "1a", 0.8025, 0.2057, 0.2172]], "relaxed_in": "r²SCAN", "starting_structure": "a calculated one from the Materials Project"}, "values": {"mean_charges_e": {"Mn": 0.71, "Fe": 0.42, "C": -1.41}, "charges_of_unlike_sites_e": {"Mn1": 0.69, "Mn2": 0.78, "Mn3": 0.76, "Mn4": 0.68, "Mn5": 0.63}, "mean_basin_volumes_Å3": {"Mn": 9.6, "Fe": 10.3, "C": 9.4}}, "ground_state": {"method": "r²SCAN", "program": "our DFT code", "energy_above_hull_meV_per_atom": 122, "magnetic_order": "ferromagnetic"}, "run_times": {"this_property": ["Our DFT code, r²SCAN single point with Bader charges (14 atoms, 672 k-points, spin-polarised): 6.1 min on 16 vCPUs (Intel Xeon)."]}}